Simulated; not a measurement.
{"series": "recombinative desorption, as the face changes (reaction: Cl* + H* → HCl(g); crystal: Ge; cover of the other sites: none)", "what_changes": "the face", "about": "These values are gathered from the members' own records, and the series may have further members that aren't given here. A pair of members is compared in the methods that have both. The methods disagree on it if two put it in opposite orders, each by more than any stated margin, and it's otherwise too close to tell if one is within that margin. Signs are counted likewise. A percentage is null where the mean size is within the margin. Agreement between methods doesn't show that they're right.", "quantities": [{"quantity": "the barrier from the lowest earlier minimum on the surface to the saddle, in eV", "methods_and_checks": ["Plane-wave PAW DFT on slabs in the DFT code, with no zero-point terms. A learned potential proposed the structures, r²SCAN+rVV10 converged them, and any other method is a single point on those. This sort of step missed our check against measurements. Against 6 measured barriers to the desorption of H₂ from Si, Ge and diamond, and of HCl and HBr from Ge, with zero-point terms added and the lowest of our mechanisms for each, r²SCAN+rVV10 was off by 0.33 eV on average (15% of their mean size), and too high in 4. On the same structures the error was 0.34 eV (15%) in HSE06-D3(BJ), 0.43 eV (19%) in rev-vdW-DF2, 0.49 eV (21%) in RPBE. Of 8 differences over 0.3 eV between those cases, r²SCAN+rVV10 had the right sign in 8, and was off by 0.63 eV (39%) on average. Most of the references rest on desorption peaks with an assumed prefactor, and are uncertain by about 15%. The largest misses, on diamond, are each for one mechanism. RPBE has no dispersion term, so can put a state that dispersion binds, as it does a large adsorbed molecule, far too high. The methods' agreement is therefore also counted without it."], "members": [{"member": "(001)-2×1, at the two atoms of one dimer (Ge–Cl and Ge–H)", "r²SCAN+rVV10": 1.64, "HSE06-D3(BJ)": 1.63, "rev-vdW-DF2": 1.39, "RPBE": 1.41}, {"member": "(111)-2×2 with adatoms, at an adatom and the nearest rest atom (Ge–Cl and Ge–H)", "r²SCAN+rVV10": 1.27, "HSE06-D3(BJ)": 1.37, "rev-vdW-DF2": 1.01, "RPBE": 1.17}], "agreement": {"margin": 0.03, "all methods but RPBE": {"on_each_member's_sign": {"agree": 2, "disagree": 0}, "on_each_pair's_order": {"agree": 1, "disagree": 0}}, "all methods": {"on_each_member's_sign": {"agree": 2, "disagree": 0}, "on_each_pair's_order": {"agree": 1, "disagree": 0}}, "HSE06-D3(BJ) against r²SCAN+rVV10": {"on_each_member's_sign": {"agree": 2, "disagree": 0}, "on_each_pair's_order": {"agree": 1, "disagree": 0}, "mean_difference": 0.045, "mean_absolute_difference_as_percent_of_the_mean_size": 3.8, "mean_absolute_difference_in_changes_between_members_as_percent_of_their_mean_size": 29.7}, "rev-vdW-DF2 against r²SCAN+rVV10": {"on_each_member's_sign": {"agree": 2, "disagree": 0}, "on_each_pair's_order": {"agree": 1, "disagree": 0}, "mean_difference": -0.255, "mean_absolute_difference_as_percent_of_the_mean_size": 17.5, "mean_absolute_difference_in_changes_between_members_as_percent_of_their_mean_size": 2.7}, "RPBE against r²SCAN+rVV10": {"on_each_member's_sign": {"agree": 2, "disagree": 0}, "on_each_pair's_order": {"agree": 1, "disagree": 0}, "mean_difference": -0.165, "mean_absolute_difference_as_percent_of_the_mean_size": 11.3, "mean_absolute_difference_in_changes_between_members_as_percent_of_their_mean_size": 35.1}}}, {"quantity": "the largest rise on the whole way from the reactants to the products, any desorption included, in eV", "methods_and_checks": ["Plane-wave PAW DFT on slabs in the DFT code, with no zero-point terms. A learned potential proposed the structures, r²SCAN+rVV10 converged them, and any other method is a single point on those. This sort of step missed our check against measurements. Against 6 measured barriers to the desorption of H₂ from Si, Ge and diamond, and of HCl and HBr from Ge, with zero-point terms added and the lowest of our mechanisms for each, r²SCAN+rVV10 was off by 0.33 eV on average (15% of their mean size), and too high in 4. On the same structures the error was 0.34 eV (15%) in HSE06-D3(BJ), 0.43 eV (19%) in rev-vdW-DF2, 0.49 eV (21%) in RPBE. Of 8 differences over 0.3 eV between those cases, r²SCAN+rVV10 had the right sign in 8, and was off by 0.63 eV (39%) on average. Most of the references rest on desorption peaks with an assumed prefactor, and are uncertain by about 15%. The largest misses, on diamond, are each for one mechanism. RPBE has no dispersion term, so can put a state that dispersion binds, as it does a large adsorbed molecule, far too high. The methods' agreement is therefore also counted without it."], "members": [{"member": "(001)-2×1, at the two atoms of one dimer (Ge–Cl and Ge–H)", "r²SCAN+rVV10": 1.95, "HSE06-D3(BJ)": 1.9, "rev-vdW-DF2": 1.59, "RPBE": 1.41}, {"member": "(111)-2×2 with adatoms, at an adatom and the nearest rest atom (Ge–Cl and Ge–H)", "r²SCAN+rVV10": 1.46, "HSE06-D3(BJ)": 1.5, "rev-vdW-DF2": 1.14, "RPBE": 1.17}], "agreement": {"margin": 0.03, "all methods but RPBE": {"on_each_member's_sign": {"agree": 2, "disagree": 0}, "on_each_pair's_order": {"agree": 1, "disagree": 0}}, "all methods": {"on_each_member's_sign": {"agree": 2, "disagree": 0}, "on_each_pair's_order": {"agree": 1, "disagree": 0}}, "HSE06-D3(BJ) against r²SCAN+rVV10": {"on_each_member's_sign": {"agree": 2, "disagree": 0}, "on_each_pair's_order": {"agree": 1, "disagree": 0}, "mean_difference": -0.005, "mean_absolute_difference_as_percent_of_the_mean_size": 2.6, "mean_absolute_difference_in_changes_between_members_as_percent_of_their_mean_size": 18.4}, "rev-vdW-DF2 against r²SCAN+rVV10": {"on_each_member's_sign": {"agree": 2, "disagree": 0}, "on_each_pair's_order": {"agree": 1, "disagree": 0}, "mean_difference": -0.34, "mean_absolute_difference_as_percent_of_the_mean_size": 19.9, "mean_absolute_difference_in_changes_between_members_as_percent_of_their_mean_size": 8.2}, "RPBE against r²SCAN+rVV10": {"on_each_member's_sign": {"agree": 2, "disagree": 0}, "on_each_pair's_order": {"agree": 1, "disagree": 0}, "mean_difference": -0.415, "mean_absolute_difference_as_percent_of_the_mean_size": 24.3, "mean_absolute_difference_in_changes_between_members_as_percent_of_their_mean_size": 51.0}}}, {"quantity": "the reaction energy, in eV", "methods_and_checks": ["Plane-wave PAW DFT on slabs in the DFT code, with no zero-point terms. A learned potential proposed the structures, r²SCAN+rVV10 converged them, and any other method is a single point on those. This sort of step missed our check against measurements. Against 6 measured barriers to the desorption of H₂ from Si, Ge and diamond, and of HCl and HBr from Ge, with zero-point terms added and the lowest of our mechanisms for each, r²SCAN+rVV10 was off by 0.33 eV on average (15% of their mean size), and too high in 4. On the same structures the error was 0.34 eV (15%) in HSE06-D3(BJ), 0.43 eV (19%) in rev-vdW-DF2, 0.49 eV (21%) in RPBE. Of 8 differences over 0.3 eV between those cases, r²SCAN+rVV10 had the right sign in 8, and was off by 0.63 eV (39%) on average. Most of the references rest on desorption peaks with an assumed prefactor, and are uncertain by about 15%. The largest misses, on diamond, are each for one mechanism. RPBE has no dispersion term, so can put a state that dispersion binds, as it does a large adsorbed molecule, far too high. The methods' agreement is therefore also counted without it."], "members": [{"member": "(001)-2×1, at the two atoms of one dimer (Ge–Cl and Ge–H)", "r²SCAN+rVV10": 1.95, "HSE06-D3(BJ)": 1.9, "rev-vdW-DF2": 1.59, "RPBE": 1.29}, {"member": "(111)-2×2 with adatoms, at an adatom and the nearest rest atom (Ge–Cl and Ge–H)", "r²SCAN+rVV10": 1.46, "HSE06-D3(BJ)": 1.5, "rev-vdW-DF2": 1.14, "RPBE": 0.98}], "agreement": {"margin": 0.03, "all methods but RPBE": {"on_each_member's_sign": {"agree": 2, "disagree": 0}, "on_each_pair's_order": {"agree": 1, "disagree": 0}}, "all methods": {"on_each_member's_sign": {"agree": 2, "disagree": 0}, "on_each_pair's_order": {"agree": 1, "disagree": 0}}, "HSE06-D3(BJ) against r²SCAN+rVV10": {"on_each_member's_sign": {"agree": 2, "disagree": 0}, "on_each_pair's_order": {"agree": 1, "disagree": 0}, "mean_difference": -0.005, "mean_absolute_difference_as_percent_of_the_mean_size": 2.6, "mean_absolute_difference_in_changes_between_members_as_percent_of_their_mean_size": 18.4}, "rev-vdW-DF2 against r²SCAN+rVV10": {"on_each_member's_sign": {"agree": 2, "disagree": 0}, "on_each_pair's_order": {"agree": 1, "disagree": 0}, "mean_difference": -0.34, "mean_absolute_difference_as_percent_of_the_mean_size": 19.9, "mean_absolute_difference_in_changes_between_members_as_percent_of_their_mean_size": 8.2}, "RPBE against r²SCAN+rVV10": {"on_each_member's_sign": {"agree": 2, "disagree": 0}, "on_each_pair's_order": {"agree": 1, "disagree": 0}, "mean_difference": -0.57, "mean_absolute_difference_as_percent_of_the_mean_size": 33.4, "mean_absolute_difference_in_changes_between_members_as_percent_of_their_mean_size": 36.7}}}]}